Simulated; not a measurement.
{"formula": "Os", "space_group": "P6_3/mmc", "property": "relaxed structure and ground state", "method": {"name": "RPBE", "program": "dft", "in_general": "The crystal is relaxed with density functional theory in a plane-wave PAW code, using RPBE, a GGA functional, with spin. DFT starts from a learned potential's guess (PET-MAD or PET-OMat) where that lies near the starting structure, and from the starting structure too where the guess goes far. A few collinear magnetic orders are tried wherever a moment survives, and the relaxation keeps the starting symmetry unless such an order lowers it. All this is at 0 K, for perfectly ordered crystals, without zero-point energy, spin–orbit coupling, a Hubbard U or long-range dispersion forces."}, "values": {"volume_Å3_per_atom": 14.42, "density_g_per_cm3": 21.9, "formation_energy_eV_per_atom": 0.0, "band_gap_eV": 0.0, "magnetic_order": "none"}, "structure": {"cell": {"a": 2.764, "c": 4.36}, "sites": [["Os", "2c", "1/3", "2/3", 0.25]], "relaxed_in": "RPBE", "starting_structure": "a measured one from the Crystallography Open Database", "before_relaxation": {"space_group": "P6_3/mmc", "cell": {"a": 2.734, "c": 4.32}, "sites": [["Os", "2c", "1/3", "2/3", 0.25]]}}, "measured": ["Measured at an unlisted temperature: a = 2.734 Å and c = 4.320 Å (Zapiski Vserossijskogo Mineralogicheskogo Obshchestva 127, 41, 1998; COD 9017843). The relaxed volume is 3.1% larger."], "notes_on_the_results": {"notes": ["Relaxed Os: space group P6_3/mmc, 2 atoms in the primitive cell, 14.42 Å³ per atom, 21.90 g/cm³", "Neighbours: Os has 12 Os (6 at 2.70 and 6 at 2.76 Å) [anticuboctahedron].", "Formation energy: 0.000 eV per atom, from hcp Os (space group P6_3/mmc).", "Magnetism: no moments. No lower state came from starting with parallel spins.", "Band gap (RPBE): none, so it is a metal. The density of states at the Fermi level, averaged over about 0.1 eV, is 0.63 per eV per atom."]}, "run_times": {"this_calculation": ["RPBE single point, 3 runs (2 atoms): from 4 s (486 k-points, spin-polarised) to 11 s (2,250 k-points, spin-polarised, light settings) on 4 vCPUs (Intel Xeon), summing to 19 s.", "RPBE relaxation, 2 runs (2 atoms): 18 s (3,888 k-points, 6 steps) and 37 s (8,640 k-points, 4 steps) on 4 vCPUs (Intel Xeon).", "RPBE single point with band energies (2 atoms, 1,764 k-points, bands at 502 k-points): 10 s on 4 vCPUs (Intel Xeon).", "Together these used 5.6 vCPU-minutes."]}}